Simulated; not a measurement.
{"formula": "In2AsP", "space_group": "I-42d", "property": "lattice thermal conductivity", "of": {"temperature_K": 600}, "method": {"name": "the phonons' Boltzmann equation with three-phonon, four-phonon and isotope scattering, and wave-like tunnelling between branches, on forces from r²SCAN+rVV10", "program": "The DFT code, phono3py 4.13 and FourPhonon 1.3, with our own scripts for the force constants", "known_error": "In our test of r²SCAN near 300 K on 44 crystals that are bonded in three dimensions, it lay typically 13% above single crystals' measured values and 50% above polycrystals', and one in ten was off by a factor of 2."}, "notes": ["As and P are ordered here on sites with like surroundings, over which a real sample may mix them at random. The conductivity is the ordered model's. Scattering by disorder is left out, so the disordered alloy's may be several times lower, above all where it mixes unlike masses.", "The conductivity is a mean over directions, for the perfect lattice as it is at 0 K, whether or not that survives to this temperature.", "The force constants were fitted to the forces in 140 randomly displaced supercells, with Born charges found by perturbation theory with r²SCAN.", "The strongest bonds set the cubic forces' share, which says little of a loosely held atom.", "The carriers' medians are weighted by the heat that each mode carries, and that of the free path needn't be the product of the other two. These medians follow whichever modes still carry the heat, so more scattering can raise them.", "Branches are counted from the lowest at each wavevector.", "The phonons' mesh has 1,210 wavevectors, and a listed mode's share of the heat is that of all its equivalent wavevectors together. The modes nearest Γ also stand for the longer waves that the mesh misses, so their shares, and those of the lowest frequencies, depend on the mesh. The four-phonon rates are sampled at random, so the lifetime and share of a mode that is scattered mostly that way can be far off.", "Tunnelling between branches is in the conductivity, and is left out of the shares of the heat and of the medians. Tunnelling isn't calculated again for any figure in grains, with one isotope or without four-phonon scattering.", "The grains' walls are taken to scatter every phonon.", "Wavevectors q are in the reciprocal axes of the conventional cell."], "caution": "Some of these results are doubtful; see the notes after them.", "structure": {"cell": {"a": 5.984, "c": 11.958}, "sites": [["In", "8d", 0.2606, 0.25, 0.125], ["As", "4a", 0, 0, 0], ["P", "4b", 0, 0, 0.5]], "relaxed_in": "r²SCAN+rVV10", "starting_structure": "a calculated one from the Alexandria database"}, "values": {"conductivity_W_per_m_K": 13, "conductivity_by_axis_W_per_m_K": {"a": 13, "b": 13, "c": 12}, "isotopically_pure_conductivity_W_per_m_K": 13, "conductivity_in_100_nm_grains_W_per_m_K": 4.3, "lattice_thermal_diffusivity_mm2_per_s": 8.5, "isochoric_heat_capacity_MJ_per_m3_K": 1.52, "heat_carriers": {"median_free_path_nm": 360, "median_speed_km_per_s": 2.3, "median_lifetime_ps": 160, "percent_of_heat_capacity_that_carries_half_the_heat": 0.6}, "frequency_below_which_heat_is_carried_cm-1": {"50%": 34, "90%": 73}, "percent_of_heat_by_frequency_cm-1": {"0 to 20": 13, "20 to 30": 22, "30 to 40": 31, "40 to 50": 16, "50 to 60": 5, "60 to 70": 2, "70 to 80": 2, "80 to 90": 2, "90 to 100": 2, "over 100": 5}, "percent_of_heat_by_branch": {"1": 30, "2": 33, "3": 24, "4": 1, "5": 1, "6": 2, "7 to 24": 10}, "modes_that_carry_the_most_heat": [{"branch": 3, "at": "q = (1/11, 0, 1/5)", "equivalent_wavevectors": 8, "frequency_cm-1": 35, "speed_km_per_s": 4.4, "lifetime_ps": 180, "percent_of_heat": 5.5}, {"branch": 3, "at": "q = (1/11, 1/11, 0)", "equivalent_wavevectors": 4, "frequency_cm-1": 33, "speed_km_per_s": 4.5, "lifetime_ps": 330, "percent_of_heat": 5.0}, {"branch": 3, "at": "q = (1/11, 0, 0)", "equivalent_wavevectors": 4, "frequency_cm-1": 21, "speed_km_per_s": 4.2, "lifetime_ps": 240, "percent_of_heat": 3.6}, {"branch": 2, "at": "q = (1/11, 0, 0)", "equivalent_wavevectors": 4, "frequency_cm-1": 14, "speed_km_per_s": 2.6, "lifetime_ps": 540, "percent_of_heat": 3.2}, {"branch": 1, "at": "q = (1/11, 0, 0)", "equivalent_wavevectors": 4, "frequency_cm-1": 14, "speed_km_per_s": 2.7, "lifetime_ps": 460, "percent_of_heat": 2.9}, {"branch": 3, "at": "q = (0, 0, 1/5)", "equivalent_wavevectors": 2, "frequency_cm-1": 23, "speed_km_per_s": 4.2, "lifetime_ps": 310, "percent_of_heat": 2.7}, {"branch": 2, "at": "q = (2/11, 1/11, 2/5)", "equivalent_wavevectors": 16, "frequency_cm-1": 36, "speed_km_per_s": 2.4, "lifetime_ps": 160, "percent_of_heat": 2.2}, {"branch": 2, "at": "q = (2/11, 1/11, 1/5)", "equivalent_wavevectors": 16, "frequency_cm-1": 29, "speed_km_per_s": 2.0, "lifetime_ps": 220, "percent_of_heat": 2.1}], "heat_capacity_weighted_anharmonic_linewidth_percent_of_frequency": 1.9, "cubic_forces_at_classical_thermal_displacements_percent_of_harmonic": 25, "four_phonon_percent_of_heat_carrying_phonons_scattering": 44, "tunnelling_percent_of_conductivity": 2}, "ground_state": {"method": "r²SCAN+rVV10", "program": "dft", "energy_above_hull_meV_per_atom": 2, "magnetic_order": "none"}, "notes_on_the_results": {"notes": ["The conductivity would be 129% higher without four-phonon scattering, and unchanged in the relaxation-time approximation. The rise without four-phonon scattering is more than those collisions' share suggests, partly since it rests on modes with little other scattering, which are sampled coarsely.", "Our own correction for the longest sound waves, which phono3py's mesh samples poorly, gives 13% of the conductivity.", "A separate calculation of its harmonic spectrum, by frozen waves, found no imaginary mode at its own wavevectors.", "The remaining notes are on the crystal's structure and ground state.", "At its size, the gap in r²SCAN+rVV10 is typically 20 to 40% too narrow, by our tests, and can be under half the real one."]}, "run_times": {"this_property": ["Drawing of randomly displaced supercells: 1 s on 4 vCPUs (Intel Xeon).", "r²SCAN+rVV10 single point, 116 runs: from 6 s (32 atoms, 2×2×2 k-mesh) to 19 s (40 atoms, 16 k-points) on 16 vCPUs (AMD EPYC), summing to 22 min.", "r²SCAN+rVV10 single point, 28 runs (24 atoms): from 17 s (9 k-points) to 35 s (12 k-points) on 4 vCPUs, summing to 12 min.", "r²SCAN DFPT permittivity and Born charges with their ground state (8 atoms, 200 k-points, further k-points of its own for the field's response): 31 s on 16 vCPUs (AMD EPYC).", "phono3py and FourPhonon, phonon Boltzmann transport with three-phonon scattering and randomly sampled four-phonon processes, after a fit of force constants to given forces (8 atoms, 1,210 three-phonon q-points): 3.9 min on 16 vCPUs (AMD EPYC).", "Together these used 7.9 vCPU-hours."]}}